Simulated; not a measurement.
{"formula": "Tl5Hg2I4Br5", "space_group": "I4/mcm", "property": "band gap", "method": {"name": "HSE06, without phonons or spin–orbit coupling, but for the values that name the coupling", "program": "dft", "known_error": "In our tests on ten halides of Tl or Pb, HSE06 without spin–orbit coupling missed the measured gap by 0.3 eV on average, either way."}, "notes": ["The change that spin–orbit coupling makes to the gap is from HSE06 made self-consistent with it.", "HSE06's band edges weren't searched for again with the coupling, so its gap with that may really be narrower.", "In our tests on five halides of Tl or Pb, HSE06's gap with the coupling was 0.4 to 1.0 eV narrower than the measured one.", "Coordinates of k are in the reciprocal axes of the conventional cell."], "caution": "The crystal's structure or ground state is in some doubt; see the notes after the results.", "values": {"band_gap_eV": 2.8, "gap_type": "indirect, but nearly direct", "valence_top_at": "Γ", "conduction_bottom_at": "zone-boundary point k = (0.5, 0.5, 0)", "least_direct_gap_eV": 2.83, "least_direct_gap_at": "Γ", "band_gap_with_spin_orbit_eV": 2.64, "least_direct_gap_with_spin_orbit_eV": 2.67}, "structure": {"cell": {"a": 8.524, "c": 30.334}, "sites": [["Tl", "4a", 0, 0, 0.25], ["Tl", "8f", 0, 0, 0.1084], ["Tl", "8h", 0.148, 0.648, 0], ["Hg", "8g", 0, 0.5, 0.1408], ["I", "16l", 0.1927, 0.6927, 0.1891], ["Br", "4c", 0, 0, 0], ["Br", "16l", 0.1583, 0.6583, 0.425]], "relaxed_in": "r²SCAN+rVV10", "starting_structure": "a measured one from the Crystallography Open Database"}, "ground_state": {"method": "r²SCAN+rVV10", "program": "dft", "energy_above_hull_meV_per_atom": 0, "band_gap_eV": 2.32, "band_gap_with_spin_orbit_eV": 2.16, "magnetic_order": "none"}, "notes_on_the_results": {"notes": ["The remaining notes are on the crystal's structure and ground state.", "The ground state's band edges weren't searched for again with spin–orbit coupling, so its gap with that may be too wide."]}, "run_times": {"this_property": ["HSE06 single point with band energies, 2 runs (32 atoms, 9 k-points): 30 s (bands at 2 k-points) and 39 s (bands at 7 k-points) on 32 vCPUs (AMD EPYC).", "HSE06+SOC single point with band energies (32 atoms, 9 k-points, bands at 2 k-points): 3.6 min on 32 vCPUs (AMD EPYC).", "Together these used 2.5 vCPU-hours."]}}